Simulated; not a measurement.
{"formula": "TaW2Mo5", "space_group": "I4/mmm", "property": "relaxed structure and formation energy", "method": {"name": "r²SCAN", "program": "dft", "known_error": "On alloys and other crystals with few anions or none in our tests, it missed measured formation enthalpies by 0.05 eV per atom and volumes by 1.5% on average. Its competing phases and elements may have used any of our builds. Put on one zero, their energies agreed within 0.13 meV per atom in nine of ten, but about one magnetic run in fifty ended in another state."}, "notes": ["A learned potential took the relaxation's first steps, and DFT finished it. No distortion of lower symmetry was looked for, except any that an order of spins or orbitals brings, so the crystal may be unstable against one.", "The values with spin–orbit coupling rest on a further run, with no atom moved. All the others leave it out.", "The hull is built from a list of measured and predicted phases of these elements, in the same method. Most of those were relaxed by a learned potential and then loosely by DFT, which in a few left the potential's cell as it was.", "In our tests the cohesive energies of 22 transition metals missed by 0.4 eV per atom on average, and a compound carries its elements' errors in proportion.", "The states at the Fermi level are averaged over about 0.1 eV.", "A label such as Mo1 counts that element's sites, in the structure's order.", "The formation energy is relative to bcc Ta, bcc W and bcc Mo.", "Our list of phases has no other structure of this formula, so none was compared."], "structure": {"cell": {"a": 6.345, "c": 6.341}, "sites": [["Ta", "2a", 0, 0, 0], ["W", "4c", 0, 0.5, 0], ["Mo", "2b", 0, 0, 0.5], ["Mo", "8f", 0.25, 0.25, 0.25]], "relaxed_in": "r²SCAN", "before_relaxation": {"source": "a guess, made by putting other elements into another crystal's structure, and relaxing or resizing it with learned potentials", "space_group": "I4/mmm", "cell": {"a": 6.354, "c": 6.36}, "sites": [["Ta", "2a", 0, 0, 0], ["W", "4c", 0, 0.5, 0], ["Mo", "2b", 0, 0, 0.5], ["Mo", "8f", 0.25, 0.25, 0.25]]}}, "values": {"formation_energy_eV_per_atom": -0.073, "energy_above_hull_meV_per_atom": 6, "cohesive_energy_eV_per_atom": 6.58, "band_gap_eV": 0.0, "states_at_fermi_level_per_eV_per_atom": 0.48, "unenhanced_sommerfeld_coefficient_mJ_per_K2_per_mol_of_atoms": 1.12, "density_g_per_cm3": 13.38, "volume_Å3_per_atom": 15.95, "magnetic_order": "none", "formation_energy_with_spin_orbit_eV_per_atom": -0.069, "band_gap_with_spin_orbit_eV": 0.0, "states_at_fermi_level_with_spin_orbit_per_eV_per_atom": 0.46, "dimensions_of_bonding": 3, "is_polar": false, "nearest_neighbours_Å": {"Mo–Mo": 2.75, "Ta–Mo": 2.75, "W–Mo": 2.75}, "neighbours": {"Ta": "10 Mo (8 at 2.75 and 2 at 3.17 Å) and 4 W at 3.17 Å", "W": "10 Mo (8 at 2.75 and 2 at 3.17 Å), 2 W at 3.17 Å and 2 Ta at 3.17 Å", "Mo1": "8 Mo at 2.75 Å, 2 Ta at 3.17 Å and 4 W at 3.17 Å", "Mo2": "2 Ta at 2.75 Å, 4 W at 2.75 Å and 8 Mo (2 at 2.75 and 6 at 3.17 Å)"}, "lowest_mixture_of_other_formulas": [{"formula": "TaW5Mo6", "space_group": "Immm", "share_of_atoms": 0.6, "formation_energy_eV_per_atom": -0.059, "structure_is_from": "Alexandria"}, {"formula": "TaMo4", "space_group": "I4/mmm", "share_of_atoms": 0.3, "formation_energy_eV_per_atom": -0.115, "structure_is_from": "Alexandria"}, {"formula": "Ta3Mo17", "space_group": "C2/m", "share_of_atoms": 0.1, "formation_energy_eV_per_atom": -0.086, "structure_is_from": "our own calculations"}], "energy_above_that_mixture_meV_per_atom": 6}, "notes_on_the_results": {"notes": ["The relaxed crystal is itself among the listed phases, one built by analogy with a form of NbW₂Mo₅.", "No lower state came from starting with parallel spins."]}, "run_times": {"relaxation_and_ground_state": ["The learned potential PET-MAD, first guess at the structure, which DFT may not use (8 atoms): 9 s on 4 vCPUs (AMD EPYC).", "r²SCAN single point, 5 runs (8 atoms): from 6 s (4×4×4 k-mesh, spin-polarised) to 11 s (256 k-points, spin-polarised, light settings) on 4 vCPUs (AMD EPYC), summing to 44 s.", "r²SCAN relaxation (8 atoms, 7×7×7 k-mesh, 5 steps): 10 s on 4 vCPUs (AMD EPYC).", "r²SCAN single point with band energies (8 atoms, 7×7×7 k-mesh, bands at 163 k-points): 19 s on 4 vCPUs (AMD EPYC).", "r²SCAN single point with density of states (8 atoms, 6×6×6 k-mesh, 12×12×12 k-mesh for the density of states): 18 s on 4 vCPUs (AMD EPYC).", "r²SCAN+SOC single point with density of states (8 atoms, 6×6×6 k-mesh, 12×12×12 k-mesh for the density of states): 17 s on 16 vCPUs (AMD EPYC).", "Together these used 11 vCPU-minutes."]}}